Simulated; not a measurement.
{"formula": "Sr4Al6O12Te", "space_group": "I-43m", "property": "dielectric response", "method": {"name": "r²SCAN perturbation theory, at 0 K", "program": "dft", "known_error": "In our tests against measurements, in r²SCAN, electronic permittivities of main-group and closed-shell compounds were typically 4% too high (65 crystals), and static ones under 20 were 4% off (85, mostly measured at room temperature)."}, "notes": ["The indices and the reflectance, at normal incidence, hold well below the gap and above the vibrations, and the polarisability is by Clausius and Mossotti's relation.", "Tensors have x along a and y in the plane of a and b, and a Born tensor is that of the atom at its site's listed position, with a row for each direction of the field.", "The listed frequencies are harmonic, at Γ and transverse, with each degenerate set given once. Stability away from Γ wasn't calculated.", "The static permittivity is for a cell that keeps its shape, so it leaves out any part from a piezoelectric strain.", "The values leave out spin–orbit coupling.", "The remaining notes are on the crystal's structure and ground state.", "The gap in r²SCAN is typically 20 to 30% too narrow, by our tests.", "With spin–orbit coupling a gap in r²SCAN is usually too narrow, so it needn't be nearer the real one than the gap without."], "structure": {"cell": {"a": 9.393}, "sites": [["Sr", "8c", 0.2075, 0.2075, 0.2075], ["Al", "12d", 0.25, 0.5, 0], ["O", "24g", 0.1563, 0.1563, 0.465], ["Te", "2a", 0, 0, 0]], "relaxed_in": "r²SCAN", "starting_structure": "a calculated one from the Materials Project"}, "values": {"static_permittivity": 8.69, "electronic_permittivity": 2.92, "ionic_permittivity": 5.76, "refractive_index": 1.71, "principal_refractive_indices": [1.709, 1.709, 1.709], "birefringence": 0.0, "reflectance_below_the_gap": 0.069, "electronic_polarisability_Å3_per_formula_unit": 38.6, "static_permittivity_tensor": [[8.69, 0, 0], [0, 8.69, 0], [0, 0, 8.69]], "electronic_permittivity_tensor": [[2.92, 0, 0], [0, 2.92, 0], [0, 0, 2.92]], "born_charges_e": [{"site": "Sr", "mean": 2.32}, {"site": "Al", "mean": 2.53, "tensor": [[2.24, 0, 0], [0, 2.67, -0.03], [0, 0.03, 2.67]]}, {"site": "O", "mean": -1.88, "tensor": [[-1.89, 0.45, 0], [0.45, -1.89, 0], [0, 0, -1.87]]}, {"site": "Te", "mean": -1.88}], "infrared_active_frequencies_cm-1": [70, 92, 107, 186, 288, 385, 396, 621, 679, 877], "permittivity_that_each_adds": [1.79, 1.34, 0.51, 0.7, 0.0, 0.87, 0.01, 0.15, 0.04, 0.36], "other_optical_frequencies_cm-1": [71, 73, 121, 173, 186, 191, 243, 304, 386, 400, 434, 495, 514, 837, 908, 928, 954], "highest_polar_longitudinal_frequency_cm-1": 937}, "ground_state": {"method": "r²SCAN", "program": "dft", "energy_above_hull_meV_per_atom": 0, "magnetic_order": "none"}, "notes_on_the_results": {"notes": ["Of the 5.76 that the ions add to the mean permittivity, 1.79 comes from the vibration at 70 cm⁻¹ (kinetic energy 65% Te and 22% Sr), 1.34 from that at 92 cm⁻¹ (63% O, 14% Al, 12% Sr and 11% Te) and 0.87 from that at 385 cm⁻¹ (56% O and 44% Al). The polar vibrations' mean frequency, weighted by what each adds and taken over inverse squares, is 99 cm⁻¹.", "The lowest optical vibration's kinetic energy is 65% Te and 22% Sr, and the highest one's 80% O and 20% Al."]}, "run_times": {"this_property": ["r²SCAN DFPT Γ-point phonons, permittivity and Born charges with their ground state (23 atoms, 3×3×3 k-mesh, 4×4×4 k-mesh for the field's response in a reduced basis): 2.5 min on 16 vCPUs (AMD EPYC)."]}}